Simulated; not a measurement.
{"formula": "Rb2YBiSe4", "space_group": "P2/m", "property": "refractive index and optical absorption", "method": {"name": "r²SCAN with spin–orbit coupling, by independent particles, with the shift that would give HSE06's gap without the coupling, and without excitons, local fields or phonons", "program": "dft", "known_error": "In our tests it missed 15 measured gaps of compounds of Tl, Pb or Bi by 0.4 eV on average, mostly too low, and eight refractive indices were 4% too high."}, "notes": ["Each transition is smeared by 0.1 eV, which limits how well an onset is placed.", "The remaining notes are on the crystal's structure and ground state.", "Without spin–orbit coupling, the gap in r²SCAN+rVV10 of a compound of Pb, Bi or Po can be far wider than the real one, as it is in PbTe and Bi₂Te₃.", "With spin–orbit coupling a gap in r²SCAN+rVV10 is usually too narrow, so it needn't be nearer the real one than the gap without."], "caution": "Some of these results are doubtful; see the notes after them.", "structure": {"cell": {"a": 7.389, "b": 4.238, "c": 8.263, "beta": 107.09}, "sites": [["Rb", "1a", 0, 0, 0], ["Rb", "1e", 0.5, 0.5, 0], ["Y", "1f", 0, 0.5, 0.5], ["Bi", "1g", 0.5, 0, 0.5], ["Se", "2m", 0.227, 0, 0.6991], ["Se", "2n", 0.259, 0.5, 0.2973]], "relaxed_in": "r²SCAN+rVV10", "starting_structure": "a calculated one from the Alexandria database"}, "values": {"refractive_index_at_long_wavelengths": 2.65, "electronic_permittivity": 7.01, "refractive_index_at_589_nm": 3.19, "refractive_index_at_589_nm_by_polarisation": {"nearly perpendicular to the ab plane": 2.81, "at 6° from a": 3.31, "along b": 3.42}, "birefringence_at_long_wavelengths": 0.256, "birefringence_at_589_nm": 0.608, "abbe_number": null, "onset_of_direct_absorption_at_1_per_μm_eV": 2.08, "onset_above_band_gap_eV": 0.15, "onset_of_direct_absorption_at_10_per_μm_eV": 2.43, "direct_absorption_at_589_nm_per_μm": 1.3, "efficiency_of_an_ideal_solar_cell_0.5_μm_thick_by_direct_absorption_percent": 19.4}, "ground_state": {"method": "r²SCAN+rVV10", "program": "dft", "energy_above_hull_meV_per_atom": 0, "magnetic_order": "none"}, "notes_on_the_results": {"notes": ["Every transition is moved up by 0.29 eV, which without the coupling would make the least direct gap 2.57 eV, as in HSE06. The coupling narrows r²SCAN's least direct gap by 0.56 eV, to 1.73 eV, which the shift makes 2.02 eV. It narrows r²SCAN's band gap by 0.50 eV, and the same change turns the 2.42 eV in HSE06 into 1.92 eV.", "Some polarisation reaches 1 per μm at 2.04 eV, and at 2.21 eV all of them do, a spread of 0.17 eV. The first polarisation lies nearly perpendicular to the bc plane and the last at 8° from c, 89° apart.", "Up to 9 eV, the mean ε₂, smoothed by 0.1 eV, has peaks of 8.0 at 3.0 eV and 8.8 at 4.4 eV.", "Light of 589 nm lies above the direct gap, so the index there is the real part of a complex one, which we haven't tested and which can change fast with the wavelength. The mean index rises by 0.4947 from 656 to 486 nm, for an Abbe number of 4.4, which doesn't count, since the crystal absorbs at or near those wavelengths.", "Sunlight (AM1.5G) offers 16.4 mA/cm² above the band gap of 1.92 eV, of which a film 500 nm thick on a mirror, with no reflection at its front, absorbs 13.1 by direct transitions. With only the radiative loss of a perfect absorber with that gap, a film's efficiency would be 19.4%.", "Without the coupling, by the same functional and shift, absorption would reach 1 per μm at 2.74 eV, which is 0.32 eV above its band gap of 2.42 eV; the spread between polarisations would be 0.45 eV; the index at 589 nm would be 2.85; a film's efficiency would be 7.9%."]}, "run_times": {"this_property": ["r²SCAN single point, 2 runs (8 atoms): 7 s (36 k-points) and 14 s (168 k-points) on 4 vCPUs (AMD EPYC).", "r²SCAN single point with band energies, 2 runs (8 atoms, 36 k-points): 13 s (bands at 102 k-points) and 13 s (bands at 49 k-points) on 4 vCPUs (AMD EPYC).", "HSE06 single point with band energies (8 atoms, 48 k-points, bands at 6 k-points): 42 s on 16 vCPUs (Intel Xeon).", "r²SCAN+SOC single point with band energies (8 atoms, 36 k-points, with a search for the band edges over many further k-points): 12 s on 16 vCPUs (Intel Xeon).", "r²SCAN+SOC single point with independent-particle optics (8 atoms, 54 k-points, 1,458-point k-mesh for the optics, 206 bands): 6.5 min on 16 vCPUs (Intel Xeon).", "r²SCAN single point with independent-particle optics (8 atoms, 54 k-points, 1,458-point k-mesh for the optics, 103 bands): 37 s on 16 vCPUs (Intel Xeon).", "r²SCAN single point with independent-particle optics (8 atoms, 72 k-points, 36-point k-mesh for the optics, 103 bands, k·p interpolation between the k-points): 43 s on 4 vCPUs (AMD EPYC).", "Together these used 2.2 vCPU-hours."]}}